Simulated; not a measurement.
{"formula": "Sc3OsC3", "space_group": "Cmcm", "property": "Bader charges", "method": {"name": "r²SCAN, with Bader's analysis of the density", "program": "our DFT code", "known_error": "In our tests on over 100 crystals, our DFT code's and VASP's mean charges of an element differed by 0.01 e in the median, and by about 0.3 e at most, in perchlorates, where our DFT code's match a calculation with all the electrons."}, "notes": ["Sites are numbered by element in the order of the structure's list, and are given only where an element's atoms differ by 0.05 e or more.", "A Bader charge is not an oxidation state: in a salt it's usually smaller, and in an alloy it also counts how the atoms share the space.", "Our own script averages the atoms' charges, and gives any maximum of the density on a bond between two like atoms of a non-metal or metalloid to those atoms.", "Electrons between the atoms, as in an electride, count as an atom's unless the density has a maximum there.", "The values leave out spin–orbit coupling."], "values": {"mean_charges_e": {"Sc": 1.69, "Os": -0.08, "C": -1.67}, "charges_of_unlike_sites_e": {"C1": -1.63, "C2": -1.69}, "mean_basin_volumes_Å3": {"Sc": 10.0, "Os": 22.2, "C": 14.3}}, "structure": {"cell": {"a": 8.285, "b": 9.732, "c": 4.725}, "sites": [["Sc", "4c", 0, 0.1079, 0.25], ["Sc", "8g", 0.22, 0.3805, 0.25], ["Os", "4c", 0, 0.686, 0.25], ["C", "4c", 0, 0.8808, 0.25], ["C", "8g", 0.2184, 0.622, 0.25]], "relaxed_in": "r²SCAN", "starting_structure": "a calculated one from the Alexandria database"}, "ground_state": {"method": "r²SCAN", "program": "our DFT code", "energy_above_hull_meV_per_atom": 7, "magnetic_order": "none"}, "run_times": {"this_property": ["Our DFT code, r²SCAN single point with Bader charges (14 atoms, 512 k-points): 6 s on 16 vCPUs (AMD EPYC)."]}}